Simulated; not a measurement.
{"formula": "ZnSiAs2", "space_group": "I-42d", "property": "point defect", "of": {"defect": "Zn on Si's site"}, "method": {"name": "HSE06 supercell at one k-point, with the atoms held where r²SCAN left them after a search in PBEsol, and corrected for its size", "program": "VASP 6.6.1, with our DFT code for the band gap and the permittivities, and pydefect 0.10.1 for the correction", "known_error": "This sort of defect wasn't checked systematically, but donors' levels deeper than 0.1 eV were 0.3 eV from measured ones on average, and anion vacancies' 0.5 eV."}, "notes": ["Charges from +2 to −2 were calculated, in a supercell of 48 atoms whose images lie 10.4 Å apart. There, at one mean-value k-point, away from Γ, VASP relaxed twelve defect structures with PBEsol, and then, with r²SCAN, the best at each charge that the defect held. A relaxation stops, often at its first step in the second functional, once it is predicted to gain under 4 meV more in the first or 8 meV in the second, and that gain is counted. One that runs out of steps may have up to 50 meV left. The size correction (after Kumagai and Oba) uses a static permittivity of 12.6.", "Only the nearest neighbours are listed, so longer bonds may be left out.", "The remaining notes are on the crystal's structure and ground state.", "The gap in r²SCAN is typically 20 to 30% too narrow, by our tests."], "caution": "Some of these results are doubtful; see the notes after them.", "values": {"host_band_gap_eV": 1.77, "stable_charges": [0, -1, -2], "transition_levels": [{"charges": "0/-1", "above_valence_band_eV": null, "below_conduction_band_eV": null}, {"charges": "-1/-2", "above_valence_band_eV": null, "below_conduction_band_eV": null}]}, "structure": {"cell": {"a": 5.606, "c": 10.926}, "sites": [["Zn", "4a", 0, 0, 0], ["Si", "4b", 0, 0, 0.5], ["As", "8d", 0.2628, 0.25, 0.125]], "relaxed_in": "r²SCAN", "starting_structure": "a calculated one from the Materials Project"}, "ground_state": {"method": "r²SCAN", "program": "our DFT code", "energy_above_hull_meV_per_atom": 0, "magnetic_order": "none"}, "notes_on_the_results": {"notes": ["VASP then ran HSE06 on four of the defect's structures and on the perfect cell, with the atoms held. Those are the states that were stable in r²SCAN or might become so, and the hybrid hasn't tested any other charge. The valence-band top is the perfect cell's highest level, moved by r²SCAN's step from its k-point to the true top, and the gap of 1.8 eV is HSE06's by our DFT code.", "A carrier is widely spread in the hybrid. In so small a cell its exchange with itself and the size correction then make its level too deep, so that isn't settled. In our tests such acceptors came out 0.15 to 0.35 eV deeper than measured.", "As the Fermi level rises through the gap, the defect's charge goes from 0 to −1, then −2. (0/−1) isn't settled, and came out 0.25 eV above the valence-band top and 1.52 eV below the conduction-band bottom. (−1/−2) isn't settled, and came out 0.61 eV above the valence-band top and 1.16 eV below the conduction-band bottom. No positive state was found to be stable in the gap (though the crossing (+1/0) lies only 0.11 eV inside the valence band).", "Counting from the valence-band top, the study from r²SCAN's energies, in the same gap, has (0/−1) at 0.13 eV; (−1/−2) at 0.44 eV.", "At a charge of −2, it has 4 As at 2.41 Å, where Si had 4 As at 2.37 Å. At a charge of −1, with one unpaired electron and 34% of the atoms' spin on two As, it has 4 As at 2.39 to 2.45 Å, where Si had 4 As at 2.37 Å. At a charge of 0, it has 4 As at 2.38 to 2.47 Å, where Si had 4 As at 2.37 Å.", "At a charge of 0 and −1 a carrier has a wide orbital, which in so small a cell gains up to 0.13 eV too much by exchange with itself, so it may be bound that much less."]}, "run_times": {"this_property": ["Our DFT code, r²SCAN single point (8 atoms, 75 k-points): 4 s on 4 vCPUs (AMD EPYC).", "Our DFT code, HSE06 single point with band energies (8 atoms, 5×5×5 k-mesh, bands at 3 k-points): 44 s on 16 vCPUs (AMD EPYC).", "Our DFT code, r²SCAN single point with band energies (8 atoms, 5×5×5 k-mesh, bands at 4 k-points): 4 s on 4 vCPUs (AMD EPYC).", "Our DFT code, r²SCAN DFPT Γ-point phonons, permittivity and Born charges with their ground state (8 atoms, 147 k-points, 9×9×9 k-mesh for the density and further k-points of its own for the field's response): 49 s on 16 vCPUs (AMD EPYC).", "pydefect, finite-size charge corrections, 15 runs: 1 to 2 s each on 4 vCPUs, summing to 29 s.", "Its runs, timed or not, include those on the perfect crystal, and the semilocal search for the defect's structures."]}}